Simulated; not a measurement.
{"formula": "Ag3SF6", "space_group": "Cmc2_1", "property": "phonon spectrum", "method": {"name": "harmonic phonons by finite displacements in r²SCAN+rVV10", "program": "Our DFT code for the forces and phonopy 4.13 for the interpolation, with our own scripts for the force constants and sums", "known_error": "In our tests of r²SCAN, 11 of 136 crystals with a measured structure had an imaginary mode, and in 7 crystals whose lowest mode was at 20i to 73i cm⁻¹, VASP's lay within 9 cm⁻¹ of it."}, "notes": ["The electrons are smeared by 0.15 eV, which weakens any anomaly that comes from the Fermi surface.", "The zone's boundary is listed only where a wave doubles the cell.", "The k-points can move a metal's low modes far: in our tests a denser mesh raised one by half in one metal, and made a large imaginary one real in another.", "A negative frequency is an imaginary one.", "Wavevectors q are in the reciprocal axes of the conventional cell. After ≡ comes the shortest equivalent one.", "The remaining notes are on the crystal's structure and ground state.", "r²SCAN+rVV10 puts Cu's and Ag's filled d levels too high, so such a compound's gap is typically 1 to 2 eV too narrow, and can close."], "caution": "Some of these results are doubtful; see the notes after them.", "values": {"has_imaginary_modes": null, "highest_frequency_cm-1": 832, "optical_frequencies_at_gamma_cm-1": [10, 27, 52, 55, 57, 66, 73, 73, 75, 76, 80, 90, 91, 92, 92, 94, 102, 102, 122, 124, 127, 127, 137, 141, 143, 149, 153, 157, 161, 213, 220, 222, 222, 229, 240, 248, 263, 273, 276, 300, 315, 352, 353, 354, 391, 406, 407, 461, 463, 501, 503, 585, 595, 779, 810, 818, 818], "frequencies_at_zone_boundary_cm-1": {"q = (1, 0, 0) ≡ (0, 1, 0)": [-23, 15, 16, 21, 36, 50, 53, 61, 64, 67, 73, 76, 78, 81, 88, 90, 92, 92, 95, 102, 119, 120, 120, 124, 125, 132, 137, 149, 151, 153, 158, 160, 213, 216, 223, 224, 231, 235, 252, 255, 270, 280, 304, 308, 351, 355, 371, 390, 407, 407, 462, 463, 501, 503, 581, 613, 779, 813, 818, 818], "q = (1/2, 1/2, 1/2)": [19, 19, 52, 52, 57, 57, 62, 62, 72, 72, 75, 75, 87, 87, 91, 91, 97, 97, 104, 104, 110, 110, 122, 122, 137, 137, 142, 142, 157, 157, 164, 164, 212, 212, 233, 233, 235, 235, 253, 253, 273, 273, 306, 306, 352, 352, 358, 358, 408, 408, 467, 467, 508, 508, 591, 591, 787, 787, 831, 831], "q = (1/2, 1/2, 0)": [21, 24, 28, 39, 45, 49, 51, 52, 55, 66, 66, 68, 71, 76, 83, 87, 94, 96, 105, 110, 116, 119, 120, 120, 123, 134, 137, 142, 145, 152, 160, 180, 212, 212, 214, 222, 239, 241, 256, 259, 268, 275, 306, 309, 351, 352, 369, 374, 407, 407, 462, 462, 502, 502, 587, 593, 798, 798, 820, 820], "q = (0, 0, 1/2)": [30, 30, 52, 52, 53, 53, 60, 60, 73, 73, 74, 74, 87, 87, 90, 90, 95, 95, 107, 107, 115, 115, 116, 116, 127, 127, 141, 141, 156, 156, 170, 170, 213, 213, 232, 232, 236, 236, 250, 250, 271, 271, 307, 307, 352, 352, 358, 358, 408, 408, 467, 467, 508, 508, 592, 592, 787, 787, 832, 832], "q = (1, 0, 1/2) ≡ (0, 1, 1/2)": [30, 30, 54, 54, 56, 56, 61, 61, 71, 71, 74, 74, 87, 87, 88, 88, 93, 93, 108, 108, 115, 115, 117, 117, 127, 127, 141, 141, 153, 153, 171, 171, 212, 212, 231, 231, 236, 236, 250, 250, 271, 271, 308, 308, 353, 353, 358, 358, 408, 408, 467, 467, 508, 508, 593, 593, 787, 787, 831, 831]}, "dispersion_cm-1": {"(ζ, 0, 0)": {"ζ = 0": [0, 0, 0, 10, 27, 52, 55, 57, 66, 73, 73, 75, 76, 80, 90, 91, 92, 92, 94, 102, 103, 122, 124, 127, 127, 137, 141, 143, 149, 153, 157, 161, 213, 220, 222, 222, 229, 240, 248, 263, 273, 276, 300, 315, 352, 353, 354, 391, 406, 407, 461, 463, 501, 503, 585, 595, 779, 810, 818, 818], "ζ = 1/2*": [22, 27, 27, 40, 44, 48, 50, 53, 57, 63, 66, 69, 72, 76, 83, 87, 94, 97, 105, 111, 114, 119, 120, 121, 124, 133, 137, 141, 146, 152, 160, 180, 212, 212, 213, 222, 239, 241, 256, 261, 267, 276, 306, 309, 350, 353, 369, 375, 407, 407, 462, 462, 502, 502, 584, 596, 798, 798, 819, 820], "ζ = 1": [-23, 15, 16, 21, 36, 50, 53, 61, 64, 67, 73, 76, 78, 81, 88, 90, 92, 92, 95, 102, 119, 120, 120, 124, 125, 132, 137, 149, 151, 153, 158, 160, 213, 216, 223, 224, 231, 235, 252, 255, 270, 280, 304, 308, 351, 355, 371, 390, 407, 407, 462, 463, 501, 503, 581, 613, 779, 813, 818, 818]}, "(0, ζ, 0)": {"ζ = 0": [0, 0, 0, 10, 27, 52, 55, 57, 66, 73, 73, 75, 76, 80, 90, 91, 92, 92, 94, 102, 103, 122, 124, 127, 127, 137, 141, 143, 149, 153, 157, 161, 213, 220, 222, 222, 229, 240, 248, 263, 273, 276, 300, 315, 352, 353, 354, 391, 406, 407, 461, 463, 501, 503, 585, 595, 779, 810, 818, 818], "ζ = 1/2*": [-18, 13, 14, 22, 23, 53, 54, 59, 65, 70, 73, 74, 76, 81, 88, 92, 92, 93, 95, 98, 112, 122, 124, 125, 125, 135, 138, 148, 149, 153, 157, 161, 213, 219, 221, 223, 230, 237, 249, 260, 271, 279, 302, 312, 352, 355, 362, 391, 406, 407, 462, 463, 501, 503, 582, 605, 779, 812, 818, 818], "ζ = 1": [-23, 15, 16, 21, 36, 50, 53, 61, 64, 67, 73, 76, 78, 81, 88, 90, 92, 92, 95, 102, 119, 120, 120, 124, 125, 132, 137, 149, 151, 153, 158, 160, 213, 216, 223, 224, 231, 235, 252, 255, 270, 280, 304, 308, 351, 355, 371, 390, 407, 407, 462, 463, 501, 503, 581, 613, 779, 813, 818, 818]}, "(0, 0, ζ)": {"ζ = 0": [0, 0, 0, 10, 27, 52, 55, 57, 66, 73, 73, 75, 76, 80, 90, 91, 92, 92, 94, 102, 103, 122, 124, 127, 127, 137, 141, 143, 149, 153, 157, 161, 213, 220, 222, 222, 229, 240, 248, 263, 273, 276, 300, 315, 352, 353, 354, 391, 406, 407, 461, 463, 501, 503, 585, 595, 779, 810, 818, 818], "ζ = 1/6*": [-15, 17, 22, 30, 34, 50, 54, 54, 64, 74, 75, 76, 77, 88, 88, 92, 93, 97, 99, 100, 105, 118, 121, 125, 127, 136, 146, 149, 150, 150, 160, 163, 211, 214, 218, 232, 232, 242, 248, 259, 271, 275, 299, 315, 352, 354, 355, 384, 407, 408, 462, 464, 504, 505, 586, 596, 778, 813, 815, 821], "ζ = 1/4*": [9, 26, 31, 41, 41, 51, 53, 53, 65, 72, 76, 76, 81, 85, 86, 93, 95, 99, 100, 108, 108, 114, 118, 124, 126, 133, 148, 148, 150, 151, 164, 166, 211, 212, 218, 234, 237, 242, 248, 257, 270, 274, 298, 315, 351, 355, 356, 376, 407, 408, 463, 465, 506, 507, 588, 595, 778, 807, 820, 824], "ζ = 1/2": [30, 30, 52, 52, 53, 53, 60, 60, 73, 73, 74, 74, 87, 87, 90, 90, 95, 95, 107, 107, 115, 115, 116, 116, 127, 127, 141, 141, 156, 156, 170, 170, 213, 213, 232, 232, 236, 236, 250, 250, 271, 271, 307, 307, 352, 352, 358, 358, 408, 408, 467, 467, 508, 508, 592, 592, 787, 787, 832, 832]}}, "density_of_states": {"bin_width_cm-1": 50, "percent_of_modes": [8, 22, 17, 6, 10, 6, 3, 7, 3, 3, 3, 3, 0, 0, 0, 2, 4], "percent_imaginary": 0.3}, "mean_frequency_cm-1": null, "zero_point_energy_meV_per_atom": null, "vibrational_entropy_J_per_K_mol_atoms": null, "isochoric_heat_capacity_J_per_K_mol_atoms": null}, "structure": {"cell": {"a": 8.287, "b": 16.751, "c": 4.164}, "sites": [["Ag", "4a", 0, 0.0611, 0], ["Ag", "8b", 0.2245, 0.0601, 0.4992], ["S", "4a", 0, 0.3066, 0.6882], ["F", "4a", 0, 0.2176, 0.5127], ["F", "4a", 0, 0.4003, 0.9349], ["F", "8b", 0.1384, 0.2782, 0.9155], ["F", "8b", 0.2466, 0.3752, 0.488]], "relaxed_in": "r²SCAN+rVV10", "starting_structure": "a calculated one from the Alexandria database"}, "ground_state": {"method": "r²SCAN+rVV10", "program": "our DFT code", "energy_above_hull_meV_per_atom": 135, "magnetic_order": "none"}, "notes_on_the_results": {"notes": ["The force constants are from frozen waves at 6 distinct wavevectors, on a superlattice that is at least 8 Å across. The softest waves were calculated again with more k-points. One more wave was calculated, where the interpolation was imaginary. One further wave was calculated apart, and the interpolation doesn't use it.", "It isn't settled whether any mode is imaginary. The lowest calculated mode is 40i cm⁻¹ at q = (0, 2/3, 0). That mode's stiffness is within the calculation's noise of zero. It has 63% of its kinetic energy on F, 23% on Ag and 13% on S, and moves the atoms mostly along c. F moves furthest.", "The sums over the modes don't count as values, since they need every mode to be real, which is in doubt. With every imaginary mode, which is 0.3% of all, taken as a real one of the same size, the sums over the zone give a mean frequency of 244 cm⁻¹, a zero-point energy of 45.3 meV per atom, and at 298 K an entropy of 32.5 and a heat capacity of 21.4 J/(K·mol of atoms). The lowest gap in the spectrum runs from 180 to 206 cm⁻¹.", "It's calculated as a metal, without LO–TO splitting, so if the real crystal has a gap, the top of each band of modes may be too low.", "The dispersion's lines are in the reciprocal axes of the conventional cell, and run from Γ up to the wave that doubles the primitive cell. A point with * is interpolated, which is least sure for the lowest branches, and can make a real mode imaginary. On a superlattice under 10 Å across, a low mode with * can be off by half or more, as one was in our test of HfVGe. Here the interpolation may well make the lowest modes too soft."]}, "run_times": {"this_property": ["Our DFT code, r²SCAN+rVV10 single point, 252 runs: from 11 s (20 atoms, 150 k-points) to 7.2 min (40 atoms, 256 k-points) on 16 vCPUs, summing to 7.7 h.", "phonopy, phonon spectrum and thermal properties from given force constants (20 atoms): 3 s on 4 vCPUs (Intel Xeon).", "phonopy, phonon density of states from given force constants (20 atoms): 2 s on 4 vCPUs (Intel Xeon).", "phonopy, phonon dispersion from given force constants (20 atoms): 1 s on 4 vCPUs (Intel Xeon).", "Together these used 124 vCPU-hours."]}}